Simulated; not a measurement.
{"formula": "AgAuF4", "space_group": "Fddd", "property": "dielectric response", "method": {"name": "r²SCAN perturbation theory, at 0 K", "program": "dft", "known_error": "In our tests against measurements, in r²SCAN, electronic permittivities under 5, in transition metals' compounds, were typically 10% off (4 crystals), and static ones under 20 were 4% off (85, mostly measured at room temperature)."}, "notes": ["The indices and the reflectance, at normal incidence, hold well below the gap and above the vibrations, and the polarisability is by Clausius and Mossotti's relation. A single permittivity is a mean over directions, and the single index and the reflectance follow from the mean electronic permittivity. The principal indices are listed lowest first, and the birefringence is their spread.", "Tensors have x along a and y in the plane of a and b, and a Born tensor is that of the atom at its site's listed position, with a row for each direction of the field.", "The listed frequencies are harmonic, at Γ and transverse, with each degenerate set given once. Stability away from Γ wasn't calculated.", "The values leave out spin–orbit coupling.", "The remaining notes are on the crystal's structure and ground state.", "r²SCAN puts Cu's and Ag's filled d levels too high, so such a compound's gap is typically 1 to 2 eV too narrow, and can close."], "structure": {"origin_choice": 2, "cell": {"a": 7.063, "b": 9.338, "c": 10.94}, "sites": [["Ag", "8a", 0.125, 0.125, 0.125], ["Au", "8b", 0.125, 0.125, 0.625], ["F", "32h", 0.0781, 0.3621, 0.9954]], "relaxed_in": "r²SCAN", "starting_structure": "a calculated one from the Alexandria database"}, "values": {"static_permittivity": 6.25, "electronic_permittivity": 3.47, "ionic_permittivity": 2.78, "refractive_index": 1.86, "principal_refractive_indices": [1.667, 1.846, 2.055], "birefringence": 0.388, "reflectance_below_the_gap": 0.091, "electronic_polarisability_Å3_per_formula_unit": 9.72, "static_permittivity_tensor": [[6.37, 0, 0], [0, 6.33, 0], [0, 0, 6.04]], "electronic_permittivity_tensor": [[4.22, 0, 0], [0, 2.78, 0], [0, 0, 3.41]], "born_charges_e": [{"site": "Ag", "mean": 1.42, "tensor": [[1.85, 0, 0], [0, 1.21, 0], [0, 0, 1.2]]}, {"site": "Au", "mean": 2.21, "tensor": [[2.82, 0, 0], [0, 1.1, 0], [0, 0, 2.7]]}, {"site": "F", "mean": -0.91, "tensor": [[-1.17, 0.02, -0.68], [0.04, -0.58, 0.05], [-0.55, 0.03, -0.97]]}], "infrared_active_frequencies_cm-1": [59, 66, 85, 94, 134, 143, 217, 251, 261, 510, 540, 543], "permittivity_that_each_adds": [0.9, 0.66, 0.0, 0.0, 0.42, 0.0, 0.28, 0.03, 0.04, 0.0, 0.18, 0.25], "other_optical_frequencies_cm-1": [53, 55, 56, 73, 95, 119, 132, 147, 181, 190, 194, 241, 245, 256, 269, 275, 511, 522, 535, 542, 549], "highest_polar_longitudinal_frequency_cm-1": 590}, "ground_state": {"method": "r²SCAN", "program": "dft", "energy_above_hull_meV_per_atom": 41, "magnetic_order": "none"}, "notes_on_the_results": {"notes": ["Of the 2.78 that the ions add to the mean permittivity, 0.90 comes from the vibration at 59 cm⁻¹ (kinetic energy 72% Ag and 22% Au), 0.66 from that at 66 cm⁻¹ (71% Ag and 23% Au) and 0.42 from that at 134 cm⁻¹ (69% Ag and 24% Au). The polar vibrations' mean frequency, weighted by what each adds and taken over inverse squares, is 79 cm⁻¹.", "The lowest optical vibration's kinetic energy is 68% Au and 27% F, and the highest one's 82% F and 18% Au.", "The structure's symmetry forbids piezoelectricity.", "The remaining notes are on the crystal's structure and ground state.", "The crystal lies 41 meV per atom above another structure of this formula, a measured one (COD 4331391) in space group I4/mcm."]}, "run_times": {"this_property": ["r²SCAN DFPT Γ-point phonons, permittivity and Born charges with their ground state (12 atoms, 105 k-points, further k-points of its own for the field's response): 54 s on 16 vCPUs (Intel Xeon)."]}}